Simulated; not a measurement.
{"series": "A radical breaks one of a surface atom's bonds (the etchant: H; the surface: Si(100)-(2×1), with one Cl on each dimer atom; the site: 1; the atom's end groups: Cl; the atom's bonds to the solid: 3; the atom that the radical attacks: the reacting one; the kind of bond: one to the solid)", "what_changes": "the bond", "about": "These values are gathered from the members' own records, and the series may have further members that aren't given here. A pair of members is compared in the methods that have both. The methods disagree on it if two put it in opposite orders, each by more than any stated margin, and it's otherwise too close to tell if one is within that margin. Signs are counted likewise. A percentage is null where the mean size is within the margin. Agreement between methods doesn't show that they're right.", "quantities": [{"quantity": "the adsorption energy, in eV", "methods_and_checks": ["Plane-wave PAW DFT on slabs in the DFT code, with no zero-point terms. A learned potential proposed the structures, r²SCAN+rVV10 converged them, and any other method is a single point on those. For five abstractions of H from silanes and germane by H or Br atoms in the gas, whose measured activation energies are 0.03 to 0.22 eV, r²SCAN+rVV10 and HSE06-D3(BJ) gave no barrier, and CCSD(T) on r²SCAN+rVV10's paths was 67% too low, so all missed our mark. The highest step of one atom's removal didn't predict the measured activation energies of eight whole etches of Si and SiO₂, and missed our mark. Three of those, all by halogens or their atoms, had a stage for which no path to a stable product was found, and the other five were off by 0.8 eV on average (about 80%). RPBE has no dispersion term, so can put a state that dispersion binds, as it does a large adsorbed molecule, far too high. The methods' agreement is therefore also counted without it. A value “on a cluster” is a hybrid's on the slab, corrected to the named method on a cluster that is cut from it, and so isn't independent of that hybrid's."], "members": [{"member": "to *Si (a back bond)", "note": "Its own record lists a doubt. A search for the etchant's first reaction there has a record of its own.", "r²SCAN+rVV10": -0.07, "CCSD(T) on a cluster": -0.02, "HSE06-D3(BJ)": -0.03, "rev-vdW-DF2": -0.07, "RPBE": 0.07, "ωB97M-V on a cluster": 0.0}, {"member": "to *SiCl (a dimer bond)", "note": "Its own record lists a doubt.", "r²SCAN+rVV10": -0.07, "CCSD(T) on a cluster": -0.01, "HSE06-D3(BJ)": -0.03, "rev-vdW-DF2": -0.07, "RPBE": 0.09, "ωB97M-V on a cluster": 0.02}], "agreement": {"margin": 0.03, "all methods but CCSD(T) on a cluster and RPBE and ωB97M-V on a cluster": {"on_each_member's_sign": {"agree": 0, "disagree": 0, "too_close_to_tell": 2}, "on_each_pair's_order": {"agree": 0, "disagree": 0, "too_close_to_tell": 1}}, "all methods": {"on_each_member's_sign": {"agree": 0, "disagree": 2}, "on_each_pair's_order": {"agree": 0, "disagree": 0, "too_close_to_tell": 1}}, "HSE06-D3(BJ) against r²SCAN+rVV10": {"on_each_member's_sign": {"agree": 0, "disagree": 0, "too_close_to_tell": 2}, "on_each_pair's_order": {"agree": 0, "disagree": 0, "too_close_to_tell": 1}, "mean_difference": 0.04, "mean_absolute_difference_as_percent_of_the_mean_size": 57.1, "mean_absolute_difference_in_changes_between_members_as_percent_of_their_mean_size": null}, "rev-vdW-DF2 against r²SCAN+rVV10": {"on_each_member's_sign": {"agree": 2, "disagree": 0}, "on_each_pair's_order": {"agree": 0, "disagree": 0, "too_close_to_tell": 1}, "mean_difference": 0.0, "mean_absolute_difference_as_percent_of_the_mean_size": 0.0, "mean_absolute_difference_in_changes_between_members_as_percent_of_their_mean_size": null}, "CCSD(T) on a cluster against r²SCAN+rVV10": {"on_each_member's_sign": {"agree": 0, "disagree": 0, "too_close_to_tell": 2}, "on_each_pair's_order": {"agree": 0, "disagree": 0, "too_close_to_tell": 1}, "mean_difference": 0.055, "mean_absolute_difference_as_percent_of_the_mean_size": 78.6, "mean_absolute_difference_in_changes_between_members_as_percent_of_their_mean_size": null}, "RPBE against r²SCAN+rVV10": {"on_each_member's_sign": {"agree": 0, "disagree": 2}, "on_each_pair's_order": {"agree": 0, "disagree": 0, "too_close_to_tell": 1}, "mean_difference": 0.15, "mean_absolute_difference_as_percent_of_the_mean_size": 214.3, "mean_absolute_difference_in_changes_between_members_as_percent_of_their_mean_size": null}, "ωB97M-V on a cluster against r²SCAN+rVV10": {"on_each_member's_sign": {"agree": 0, "disagree": 0, "too_close_to_tell": 2}, "on_each_pair's_order": {"agree": 0, "disagree": 0, "too_close_to_tell": 1}, "mean_difference": 0.08, "mean_absolute_difference_as_percent_of_the_mean_size": 114.3, "mean_absolute_difference_in_changes_between_members_as_percent_of_their_mean_size": null}}}, {"quantity": "the reaction energy, in eV", "methods_and_checks": ["Plane-wave PAW DFT on slabs in the DFT code, with no zero-point terms. A learned potential proposed the structures, r²SCAN+rVV10 converged them, and any other method is a single point on those. For five abstractions of H from silanes and germane by H or Br atoms in the gas, whose measured activation energies are 0.03 to 0.22 eV, r²SCAN+rVV10 and HSE06-D3(BJ) gave no barrier, and CCSD(T) on r²SCAN+rVV10's paths was 67% too low, so all missed our mark. The highest step of one atom's removal didn't predict the measured activation energies of eight whole etches of Si and SiO₂, and missed our mark. Three of those, all by halogens or their atoms, had a stage for which no path to a stable product was found, and the other five were off by 0.8 eV on average (about 80%). RPBE has no dispersion term, so can put a state that dispersion binds, as it does a large adsorbed molecule, far too high. The methods' agreement is therefore also counted without it. A value “on a cluster” is a hybrid's on the slab, corrected to the named method on a cluster that is cut from it, and so isn't independent of that hybrid's."], "members": [{"member": "to *Si (a back bond)", "note": "Its own record lists a doubt. A search for the etchant's first reaction there has a record of its own.", "r²SCAN+rVV10": -0.9, "CCSD(T) on a cluster": -0.81, "HSE06-D3(BJ)": -0.82, "rev-vdW-DF2": -0.98, "RPBE": -0.6, "ωB97M-V on a cluster": -0.87}, {"member": "to *SiCl (a dimer bond)", "note": "Its own record lists a doubt.", "r²SCAN+rVV10": -1.29, "CCSD(T) on a cluster": -1.23, "HSE06-D3(BJ)": -1.22, "rev-vdW-DF2": -1.34, "RPBE": -0.97, "ωB97M-V on a cluster": -1.28}], "agreement": {"margin": 0.03, "all methods but CCSD(T) on a cluster and RPBE and ωB97M-V on a cluster": {"on_each_member's_sign": {"agree": 2, "disagree": 0}, "on_each_pair's_order": {"agree": 1, "disagree": 0}}, "all methods": {"on_each_member's_sign": {"agree": 2, "disagree": 0}, "on_each_pair's_order": {"agree": 1, "disagree": 0}}, "HSE06-D3(BJ) against r²SCAN+rVV10": {"on_each_member's_sign": {"agree": 2, "disagree": 0}, "on_each_pair's_order": {"agree": 1, "disagree": 0}, "mean_difference": 0.075, "mean_absolute_difference_as_percent_of_the_mean_size": 6.8, "mean_absolute_difference_in_changes_between_members_as_percent_of_their_mean_size": 2.6}, "rev-vdW-DF2 against r²SCAN+rVV10": {"on_each_member's_sign": {"agree": 2, "disagree": 0}, "on_each_pair's_order": {"agree": 1, "disagree": 0}, "mean_difference": -0.065, "mean_absolute_difference_as_percent_of_the_mean_size": 5.9, "mean_absolute_difference_in_changes_between_members_as_percent_of_their_mean_size": 7.7}, "CCSD(T) on a cluster against r²SCAN+rVV10": {"on_each_member's_sign": {"agree": 2, "disagree": 0}, "on_each_pair's_order": {"agree": 1, "disagree": 0}, "mean_difference": 0.075, "mean_absolute_difference_as_percent_of_the_mean_size": 6.8, "mean_absolute_difference_in_changes_between_members_as_percent_of_their_mean_size": 7.7}, "RPBE against r²SCAN+rVV10": {"on_each_member's_sign": {"agree": 2, "disagree": 0}, "on_each_pair's_order": {"agree": 1, "disagree": 0}, "mean_difference": 0.31, "mean_absolute_difference_as_percent_of_the_mean_size": 28.3, "mean_absolute_difference_in_changes_between_members_as_percent_of_their_mean_size": 5.1}, "ωB97M-V on a cluster against r²SCAN+rVV10": {"on_each_member's_sign": {"agree": 2, "disagree": 0}, "on_each_pair's_order": {"agree": 1, "disagree": 0}, "mean_difference": 0.02, "mean_absolute_difference_as_percent_of_the_mean_size": 1.8, "mean_absolute_difference_in_changes_between_members_as_percent_of_their_mean_size": 5.1}}}]}